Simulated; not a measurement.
{"formula": "V6CrSn", "space_group": "Pm-3", "property": "optical response and colour of a metal", "method": {"name": "r²SCAN", "program": "dft", "known_error": "In our tests on 21 metals, its reflectance near 633 nm missed the measured one by 4 percentage points in the median, but by 19 to 28 in copper, TiN and AuAl₂, and in an earlier test by 38 in VN."}, "notes": ["The spectrum is that of independent particles, without local fields or spin–orbit coupling. The free electrons' damping isn't calculated, but taken as 0.1 eV. The transitions between bands are smeared by 0.1 eV, and their lifetimes, which would smooth peaks and dips, are left out.", "A reflectance is a flat surface's at normal incidence, and the colour is that of its mirror reflection in daylight. They and ε are means over polarisations. The film is free-standing and has that mean ε, and the sunlight is AM1.5G. The sphere is far smaller than the wavelength, and a value for a range is a mean over photon energy. The dip is the lowest clear local minimum from 390 to 750 nm, and its place is only rough.", "These are the figures of the magnetic order that is given, and can change much with that order. The plasma energy and colour can be far off if the moments are false.", "The lowest plasmon is taken as the first energy at which ε₁ rises through zero with an ε₂ under 2, or under 5 if that zero is sharp. The strongest peak of energy loss can lie far higher. Over 8 eV ε₁ often grazes zero, so the plasmon can be many eV wide, and another zero could have counted. Its energy hasn't been tested against measurement.", "The remaining notes are on the crystal's structure and ground state.", "r²SCAN puts the magnetic metals Cr, Fe and Co too low in energy beside many of their compounds, so one that has been made can seem unstable, most of all where that element is among its competing phases.", "r²SCAN can give a metal moments that are too large, or that the real one lacks, and can choose the wrong order."], "structure": {"cell": {"a": 4.835}, "sites": [["V", "6f", 0.2358, 0, 0.5], ["Cr", "1a", 0, 0, 0], ["Sn", "1b", 0.5, 0.5, 0.5]], "relaxed_in": "r²SCAN", "starting_structure": "a guess, made by putting other elements into a known structure and scaling its cell"}, "values": {"unscreened_plasma_energy_of_free_electrons_eV": 2.64, "lowest_plasmon_eV": 20.07, "interband_onset_eV": null, "reflectance_percent": {"450 nm": 56, "550 nm": 62, "633 nm": 63, "650 nm": 63}, "permittivity_at_633_nm": {"ε1": -4.2, "ε2": 31}, "dip_in_reflectance": {"wavelength_nm": 440, "reflectance_percent": 56}, "interband_ε2": {"0.5 eV": 94, "0.75 eV": 80, "1 eV": 60, "1.25 eV": 45, "1.5 eV": 41, "2 eV": 30, "3 eV": 22, "5 eV": 9.7}, "plasmonic_quality_−ε1/ε2_at_633_nm": 0.14, "colour_CIELAB": {"L*": 83, "a*": -1, "b*": 4, "C*": 4}, "sunlight_absorbed_by_an_opaque_piece_percent": 36, "daylight_through_a_10_nm_film_percent": 15, "absorption_of_a_small_sphere_in_water_um2_per_um3": {"400 to 700 nm": 11, "700 to 1350 nm": 3.3}, "mean_interband_ε2_from_800_to_2500_nm": 62}, "ground_state": {"method": "r²SCAN", "program": "dft", "energy_above_hull_meV_per_atom": 54, "magnetic_order": "ferrimagnetic"}, "notes_on_the_results": {"notes": ["The mean ε₁ first rises through zero at 0.20 eV, but with an ε₂ of 229 that is too damped to count as a plasmon. The lowest zero that is sharp, or has little loss, is the plasmon at 20.07 eV.", "The mean ε₂ of the transitions between bands is already over 1 at 0.3 eV, the lowest energy that is looked at, so no onset is given. A clear window, in which it stays under 1 just above the plasmon, is looked for only where the plasmon lies under 5 eV.", "The absorption of a small sphere of it in water has no strong, clear peak between 0.5 and 5 eV, but rises to 49 μm² per μm³ by 5 eV. The sphere's plasmon needs ε₁ near −3.5 and a small ε₂."]}, "run_times": {"this_property": ["r²SCAN single point with independent-particle optics (8 atoms, 864 k-points, 126 bands, k·p interpolation between the k-points, spin-polarised): 2.0 min on 4 vCPUs (AMD EPYC)."]}}